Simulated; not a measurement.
{"formula": "Y3NiIr2In3", "space_group": "P-62m", "property": "dilute substitutional solute", "of": {"solute": "Al"}, "method": {"name": "r²SCAN supercell, relaxed in a fixed cell and corrected for its strain", "program": "dft", "known_error": "In pure non-magnetic metals, plain r²SCAN missed 22 measured heats of solution by 0.13 eV on average and up to 0.5, 32 changes of volume by 0.6 Å³ and up to 3.8, with transition metals' the worst, and 18 bindings with a vacancy by 0.07 eV and up to 0.2, and all three heats at saturation were 0.3 to 0.7 eV too high; no compound was checked."}, "notes": ["One atom of Al took the place of one of In or Ir or Ni or Y in a supercell of 54 atoms that repeats every 10.7 Å, and the atoms were relaxed in the fixed cell. Each of four unlike sites was calculated.", "The values leave out spin–orbit coupling."], "structure": {"cell": {"a": 7.486, "c": 3.829}, "sites": [["Y", "3f", 0.4121, 0, 0], ["Ni", "1a", 0, 0, 0], ["Ir", "2d", "1/3", "2/3", 0.5], ["In", "3g", 0.7529, 0, 0.5]], "relaxed_in": "r²SCAN", "starting_structure": "a calculated one from the Open Quantum Materials Database"}, "values": {"replaces": "In", "heat_of_solution_from_its_element_eV": -0.95, "chemical_potential_of_the_replaced_atom_for_that_heat_from_its_element_eV": -0.73, "heat_of_solution_at_saturation_eV": 0.31, "change_of_volume_Å3_per_solute_atom": -5.7}, "ground_state": {"method": "r²SCAN", "program": "dft", "energy_above_hull_meV_per_atom": 0, "magnetic_order": "none"}, "notes_on_the_results": {"notes": ["Its heat of solution on In is −0.95 eV, counted from fcc Al (space group Fm-3m), so dissolving it gives off heat. That is for the growth of the host that favours the solute most, with a chemical potential, counted from the element at 0 K, of −0.73 eV for In, in equilibrium with solid YNiIr from Alexandria, solid Y₂Ni₂In from the Materials Project and solid Y₄Ir₃ from Alexandria. The heat would be −0.23 eV on Ir, 0.22 eV on Ni and 0.37 eV on Y, in the growth that favours each. So those differences needn't be site preferences. The Al prefers the site of In to that of Ir by 0.81 eV where the host is grown poorest in In, the site of In to that of Ir by 0.66 eV where it is poorest in Ir, and the site of In to that of Ir by 0.75 eV where it is poorest in Ni or Y. At saturation the heat on In is 0.31 eV, with chemical potentials, counted from the elements at 0 K, of −1.09 eV for Al and −0.56 eV for In, in equilibrium with solid Y₃Ni₂In₄ (structure by analogy), solid YIrAl (structure by analogy), solid NiAl from the Materials Project and solid Y₂Ir₂Al from OQMD. That heat depends on how stable solid Y₃Ni₂In₄, solid YIrAl and solid Y₂Ir₂Al really are, for which only a predicted structure was used. The higher the heat at saturation, the less dissolves.", "With the Al on In, relaxing moves the nearest atoms: 2 Ni by 0.15 Å inwards; 2 Ir by 0.14 Å inwards; 2 Y by 0.01 Å inwards. The Al ends 0.03 Å off the site, and as nearest neighbours has 2 Ni at 2.54 Å, 2 Ir at 2.71 Å and 2 Y at 3.16 Å. By the cell's stress and the host's bulk modulus, each atom of Al would shrink the crystal by 5.7 Å³, or 27% of a mean atom's volume. This state has no moments, and no run started with one on the solute.", "On Ir the Al would change the volume by +6.8 Å³, and has 3 In at 2.85 Å and 6 Y at 3.08 Å. On Ni it would change the volume by +9.4 Å³, and has 6 In at 2.79 Å and 3 Y at 3.11 Å. On Y it would change the volume by −11.0 Å³, and has 4 Ir at 2.72 Å, 1 Ni at 2.98 Å and 6 In at 3.17 to 3.25 Å.", "No site between the atoms was calculated. Each cell was relaxed again after the Al had been pushed 0.3 Å off its place, so that no symmetry could hold it. That gained no more than 0.02 eV. A lower form may still have been missed. Zero-point motion and the entropy of vibrations are left out."]}, "run_times": {"this_property": ["Choice of a supercell: 2 s on 16 vCPUs (AMD EPYC).", "r²SCAN single point, 11 runs: from 35 s (9 atoms, 1,050 k-points) to 6.3 min (54 atoms, 175 k-points) on 16 vCPUs, summing to 28 min.", "r²SCAN relaxation in a fixed cell, 12 runs (54 atoms, 3×3×3 k-mesh): from 31 s to 2.7 min (both of those: 6 steps) on 16 vCPUs, summing to 19 min.", "Together these used 13 vCPU-hours.", "Its runs, timed or not, include those on the perfect crystal, but not any shared ones behind its elements' energies and its competing phases."]}}